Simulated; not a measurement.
{"formula": "PtSO4", "space_group": "P4_2/m", "property": "band gap under pressure", "method": {"name": "r²SCAN, from cells of slightly less and more volume with the shape and atoms relaxed, at 0 K", "program": "dft", "known_error": "In our tests of r²SCAN on nine mostly stiff crystals without moments, the gap's dE/d ln V was on average 1.0 eV from the measured one and its dE/dP 7 meV per GPa, though a soft crystal's error per GPa can be many times that."}, "notes": ["The slopes leave out spin–orbit coupling, which can change them.", "The remaining notes are on the crystal's structure and ground state.", "In our tests on compounds of Rh, Ir, Pd, Pt or Au with oxygen or a halogen, the gap in r²SCAN was typically 30 to 50% narrower than HSE06's, which may itself be too wide.", "With spin–orbit coupling a gap in r²SCAN is usually too narrow, so it needn't be nearer the real one than the gap without."], "caution": "Some of these results are doubtful; see the notes after them.", "values": {"gap_slope_with_pressure_meV_per_GPa": 34.4, "gap_slope_with_log_volume_eV": -0.98, "least_direct_gap_slope_with_log_volume_eV": -1.16, "hydrostatic_bulk_modulus_GPa": 28.6}, "structure": {"cell": {"a": 4.321, "c": 8.829}, "sites": [["Pt", "2c", 0, 0.5, 0], ["S", "2e", 0, 0, 0.25], ["O", "8k", 0.1874, 0.2173, 0.1571]], "relaxed_in": "r²SCAN", "starting_structure": "a calculated one from the Open Quantum Materials Database"}, "ground_state": {"method": "r²SCAN", "program": "dft", "energy_above_hull_meV_per_atom": 0, "band_gap_eV": 2.64, "band_gap_with_spin_orbit_eV": 2.48, "magnetic_order": "none"}, "notes_on_the_results": {"notes": ["With 2% less and more volume (steps of 0.02 in ln V), and the shape and atoms relaxed, the pressure changes by +0.59 and −0.56 GPa, which is a bulk modulus of 28.6 GPa. Each 1% of volume changes a by 0.52% and c by −0.05%.", "The r²SCAN gap changes by +19 meV when squeezed and by −20 meV when stretched, so dE/d ln V is −0.98 eV and dE/dP is 34.4 meV per GPa.", "The least direct gap changes by +22 meV when squeezed and by −24 meV when stretched, so its dE/d ln V is −1.16 eV and its dE/dP is 40.6 meV per GPa.", "A slope of under 1 eV in the volume is within the method's error, so even its sign is unsure.", "The remaining notes are on the crystal's structure and ground state.", "An estimate puts this formula's other structure higher. It rests on a stored DFT result in the DFT code's r²SCAN+rVV10, shifted by a fit to the scale of the DFT code's r²SCAN. Only the shift depends on a structure that a learned potential relaxed."]}, "run_times": {"this_property": ["r²SCAN relaxation in a fixed cell, 5 runs (12 atoms, 216 k-points): from 6 s (1 step) to 12 s (4 steps) on 16 vCPUs (AMD EPYC), summing to 44 s.", "r²SCAN single point with band energies, 3 runs (12 atoms, 64 k-points): from 8 s (bands at 30 k-points) to 9 s (bands at 36 k-points) on 4 vCPUs (AMD EPYC), summing to 25 s.", "Together these used 13 vCPU-minutes."]}}